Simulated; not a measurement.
{"formula": "MgIn2Se4", "space_group": "Fd-3m", "property": "refractive index and optical absorption", "method": {"name": "r²SCAN+rVV10 by independent particles, moved to HSE06's gap, without excitons, local fields, phonons or spin–orbit coupling", "program": "dft", "known_error": "In our tests on 54 crystals with direct gaps over 1.2 eV, it missed the refractive index measured below the gap by 3% on average, while Abbe numbers were about a quarter too high, and absorption near the edge was often only half the measured."}, "notes": ["The onsets share the error of HSE06's gap. In our tests on 150 semiconductors to which it gave 1 to 4 eV, HSE06 missed the measured gap by 0.3 eV on average, and was up to about 1 eV too narrow in ionic ones.", "The remaining notes are on the crystal's structure and ground state.", "The gap in r²SCAN+rVV10 is typically 20 to 30% too narrow, by our tests."], "caution": "Some of these results are doubtful; see the notes after them.", "values": {"refractive_index_at_long_wavelengths": 2.63, "electronic_permittivity": 6.91, "refractive_index_at_589_nm": 2.91, "abbe_number": null, "onset_of_direct_absorption_at_1_per_μm_eV": 2.26, "onset_above_band_gap_eV": 0.43, "onset_of_direct_absorption_at_10_per_μm_eV": 3.21, "direct_absorption_at_589_nm_per_μm": 0.28, "efficiency_of_an_ideal_solar_cell_0.5_μm_thick_by_direct_absorption_percent": 15.2}, "structure": {"origin_choice": 2, "cell": {"a": 11.287}, "sites": [["Mg", "8a", 0.125, 0.125, 0.125], ["In", "16d", 0.5, 0.5, 0.5], ["Se", "32e", 0.257, 0.257, 0.257]], "relaxed_in": "r²SCAN+rVV10", "starting_structure": "a calculated one from the Alexandria database"}, "ground_state": {"method": "r²SCAN+rVV10", "program": "dft", "energy_above_hull_meV_per_atom": 10, "magnetic_order": "none"}, "notes_on_the_results": {"notes": ["Every transition is moved up by 0.32 eV, which makes the least direct gap 1.84 eV, as in HSE06. That is also its band gap.", "The transition across r²SCAN+rVV10's least direct gap, at Γ, is forbidden or nearly so: its Kane energy 2|p|²/m is under 0.01 eV. The first transition at that point whose mean Kane energy is 1 eV or more lies 0.42 eV higher.", "Direct absorption that is under 1 per μm, but can still matter in a thick piece, begins at the least direct gap of 1.84 eV.", "Up to 9 eV, the mean ε₂, smoothed by 0.1 eV, has peaks of 12 at 4.7 eV and 11 at 5.8 eV.", "Light of 589 nm lies above the direct gap, so the index there is the real part of a complex one, which we haven't tested and which can change fast with the wavelength. The index rises by 0.2061 from 656 to 486 nm, for an Abbe number of 9.3, which doesn't count, since the crystal absorbs at or near those wavelengths.", "Sunlight (AM1.5G) offers 18.7 mA/cm² above the band gap of 1.84 eV, of which a film 500 nm thick on a mirror, with no reflection at its front, absorbs 10.8. With only the radiative loss of a perfect absorber with that gap, a film's efficiency would be 15.2%.", "Spin–orbit coupling, which is left out, narrows the least direct gap by 0.11 eV, and may move the onsets by as much.", "The remaining notes are on the crystal's structure and ground state.", "The crystal lies 10 meV per atom above another structure of this formula, one from the Materials Project in space group P-1."]}, "run_times": {"this_property": ["HSE06 single point with band energies (14 atoms, 3×3×3 k-mesh, bands at 4 k-points): 17 s on 16 vCPUs (AMD EPYC).", "r²SCAN+rVV10 single point with independent-particle optics (14 atoms, 4×4×4 k-mesh, 166 bands, k·p interpolation between the k-points): 34 s on 4 vCPUs (AMD EPYC).", "r²SCAN+rVV10 single point with independent-particle optics (14 atoms, 4×4×4 k-mesh, 1 k-point for the optics, 25 empty bands): 17 s on 4 vCPUs (AMD EPYC).", "Together these used 7.9 vCPU-minutes."]}}